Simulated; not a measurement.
{"formula": "C8H6O5Zn", "space_group": "C2/c", "property": "effective masses", "method": {"name": "r²SCAN+rVV10 without spin–orbit coupling or phonons, as the bare bands' conductivity masses, averaged over each edge's carriers at 300 K", "program": "The DFT code and BoltzTraP2 26.3.1"}, "notes": ["A carrier's mass is the harmonic mean over directions.", "The distance to the next band is the least at one k-point, among the states within 0.1 eV of the edge.", "Values are capped at 50 mₑ. A heavier mass is only rough, and the interpolation's noise can make it far too light.", "Coordinates of k are in the reciprocal axes of the conventional cell.", "The remaining notes are on the crystal's structure and ground state.", "The gap in r²SCAN+rVV10 is typically 20 to 30% too narrow, by our tests."], "caution": "Some of these results are doubtful; see the notes after them.", "values": {"electron_mass_mₑ": 12, "electron_masses_by_direction_mₑ": {"at 6° from a": 9.1, "along b": 12, "at 6° from the normal to the ab plane": 16}, "electron_density_of_states_mass_mₑ": 15, "effective_density_of_conduction_states_at_300_K_per_cm3": 1.5e+21, "conduction_bottom_at": "zone-boundary point k = (0.5, 0.5, −0.5)", "distance_to_the_next_conduction_band_eV": 0.0, "hole_mass_mₑ": 2.1, "hole_masses_by_direction_mₑ": {"along c": 1.1, "along b": 2.1, "normal to the bc plane": "over 50"}, "hole_density_of_states_mass_mₑ": 3.5, "effective_density_of_valence_states_at_300_K_per_cm3": 1.7e+20, "valence_top_at": "Γ", "distance_to_the_next_valence_band_eV": 0.26}, "structure": {"cell": {"a": 17.934, "b": 6.446, "c": 6.862, "beta": 92.5}, "sites": [["Zn", "4e", 0, 0.1897, 0.25], ["H", "8f", 0.0231, 0.4095, 0.848], ["H", "8f", 0.1392, 0.4626, 0.0701], ["H", "8f", 0.233, 0.1046, 0.3661], ["C", "8f", 0.1024, 0.0851, 0.9257], ["C", "8f", 0.1787, 0.1708, 0.9632], ["C", "8f", 0.1879, 0.3709, 0.0388], ["C", "8f", 0.2411, 0.0503, 0.9245], ["O", "4e", 0, 0.4959, 0.25], ["O", "8f", 0.0459, 0.193, 0.9653], ["O", "8f", 0.0972, 0.0947, 0.3525]], "relaxed_in": "r²SCAN+rVV10", "starting_structure": "a measured one from the Crystallography Open Database"}, "ground_state": {"method": "r²SCAN+rVV10", "program": "dft", "energy_above_hull_meV_per_atom": 148, "magnetic_order": "none"}, "notes_on_the_results": {"notes": ["Holes, whose edge lies at Γ: 1.05 mₑ along c, 2.09 along b and 2100 normal to the bc plane, with a harmonic mean of 2.09. Their density-of-states mass, with all bands and valleys, is 3.52 mₑ. At the edge's own wavevector, the next band lies 0.39 eV lower. Among the states within 0.1 eV of the edge, that vertical distance falls to about 0.26 eV."], "on_the_method": {"known_error": "We have no test on bands as narrow as its electrons', whose masses depend strongly on the functional, and whose real carriers often hop as small polarons, while in our tests the holes' masses of nine semiconductors were 13% off HSE06's."}}, "run_times": {"this_property": ["r²SCAN+rVV10 single point with band energies, 5 runs (40 atoms, 24 k-points): from 11 s (bands at 43 k-points) to 32 s (bands at 320 k-points) on 16 vCPUs (AMD EPYC), summing to 1.8 min.", "BoltzTraP2, band interpolation and Boltzmann transport (40 atoms, 5 bands, 513 irreducible k-points): 4 s on 4 vCPUs (Intel Xeon).", "Together these used 30 vCPU-minutes."]}}